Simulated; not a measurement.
{"formula": "V2O3F", "space_group": "Imma", "property": "electronic permittivity and Born charges", "method": {"name": "HSE06 perturbation theory, with the ions held, on the structure from r²SCAN+U (U = 1 eV on V), in its magnetic order", "program": "dft", "known_error": "In our tests of HSE06 on 15 magnetic insulators, beside four in which it gave no value or didn't finish, the electronic permittivity was typically 6% from the measured one, and no crystal's mean error was much over 10%, except in two compounds of Eu, whose values were 20 and 51% too high."}, "notes": ["The indices and the reflectance, at normal incidence, hold well below the gap and above the vibrations, and the polarisability is by Clausius and Mossotti's relation. A single permittivity is a mean over directions, and the single index and the reflectance follow from the mean electronic permittivity. The principal indices are listed lowest first, and the birefringence is their spread.", "Tensors have x along a and y in the plane of a and b, and a Born tensor is that of the atom at its site's listed position, with a row for each direction of the field. An element's sites are numbered in the structure's order.", "The structure's stability wasn't tested in HSE06.", "The remaining notes are on the crystal's structure and ground state.", "In our tests on oxides, the gap in r²SCAN with a U missed measured ones by 0.5 eV on average, and was about as often too wide as too narrow.", "r²SCAN+U can choose the wrong magnetic order, or give one to a crystal that really has none."], "caution": "Some of these results are doubtful; see the notes after them.", "values": {"electronic_permittivity": 5.56, "refractive_index": 2.36, "principal_refractive_indices": [2.263, 2.374, 2.435], "birefringence": 0.172, "reflectance_below_the_gap": 0.164, "electronic_polarisability_Å3_per_formula_unit": 9.08, "electronic_permittivity_tensor": [[5.63, 0, 0], [0, 5.93, 0], [0, 0, 5.12]], "born_charges_e": [{"site": "V1", "mean": 3.95, "tensor": [[2.97, 0, -0.35], [0, 5.37, 0], [-0.73, 0, 3.51]]}, {"site": "V2", "mean": 4.82, "tensor": [[5.82, 0, 0], [0, 3.65, 0], [0, 0, 4.99]]}, {"site": "O1", "mean": -2.46, "tensor": [[-1.85, 0, 0], [0, -1.03, 0], [0, 0, -4.51]]}, {"site": "O2", "mean": -2.49, "tensor": [[-2.72, 0, 0.51], [0, -3.66, 0], [0.69, 0, -1.09]]}, {"site": "F", "mean": -1.33, "tensor": [[-1.5, 0, 0], [0, -0.68, 0], [0, 0, -1.82]]}]}, "structure": {"cell": {"a": 5.929, "b": 6.29, "c": 6.759}, "sites": [["V", "4c", 0.25, 0.25, 0.25], ["V", "4e", 0, 0.25, 0.7044], ["O", "4e", 0, 0.25, 0.4443], ["O", "8g", 0.25, 0.5566, 0.25], ["F", "4e", 0, 0.25, 0.0477]], "relaxed_in": "r²SCAN+U (U = 1 eV on V)", "starting_structure": "a calculated one from the Materials Project"}, "ground_state": {"method": "r²SCAN+U", "program": "dft", "energy_above_hull_meV_per_atom": 0, "magnetic_order": "ferromagnetic"}, "notes_on_the_results": {"notes": ["Where the gap without exact exchange is narrow or closed, as it is here, HSE06's electronic permittivity can be far off.", "The remaining notes are on the crystal's structure and ground state.", "The gap depends on the magnetic order: on the k-points of the final runs in r²SCAN+U, an order with opposed spins at +1.6 meV per V has a gap about 0.8 eV wider than the given order's."]}, "run_times": {"this_property": ["HSE06 single point (12 atoms, 4×4×4 k-mesh, spin-polarised): 2.1 min on 16 vCPUs (AMD EPYC).", "HSE06 DFPT permittivity and Born charges with their ground state (12 atoms, 4×4×4 k-mesh, further k-points of its own for the field's response, spin-polarised): 2.2 min on 32 vCPUs (AMD EPYC).", "Together these used 1.7 vCPU-hours."]}}